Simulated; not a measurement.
{"formula": "CoBe", "space_group": "Pm-3m", "property": "magnetic ground state among collinear orders", "method": {"name": "r²SCAN", "program": "dft", "known_error": "On metals of V to Ni other than oxides and halides in our tests, it told rightly whether a magnet has a net moment or is an antiferromagnet in 82 of 96, made strong magnets' net moments 14% too large on average, and gave moments to 13 of 22 that have no magnetic order. Its competing phases and elements may have used one too. Put on one zero, their energies agreed within 0.13 meV per atom in nine of ten, but about one magnetic run in fifty ended in another state."}, "notes": ["The moments are spins alone, and a site's is that within a sphere whose radius is about 0.4 of its atom's shortest bond.", "Moments that are too large can reverse the polarisation's sign, as they do in iron.", "r²SCAN puts the magnetic metals Cr, Fe and Co too low in energy beside many of their compounds, so one that has been made can seem unstable, most of all where that element is among its competing phases.", "In our tests r²SCAN made most magnetic metals' net moments too large, a few by over half. A weak moment can be several times too large, and even a large one may not be real."], "caution": "Some of these results are doubtful; see the notes after them.", "values": {"magnetic_order": "ferromagnetic", "kind_of_order_is_decided_in_this_method": false, "net_moment_μB_per_formula_unit": 0.45, "magnetisation_T": 0.31, "site_moments_μB": {"Co": 0.51, "Be": -0.03}, "spin_polarisation_at_fermi_level_percent": -64, "list_of_orders": [{"order": "parallel spins", "energy_meV_per_magnetic_atom": 0}, {"order": "spins opposed in 1/6 of the Co–Co pairs at 2.57 Å and 1/3 at 3.64 Å", "energy_meV_per_magnetic_atom": 7.4}, {"order": "spins opposed in 1/3 of the Co–Co pairs at 2.57 Å and half at 3.64 Å", "energy_meV_per_magnetic_atom": 8.9}, {"order": "spins opposed in 1/3 of the Co–Co pairs at 2.57 Å and 2/3 at 3.64 Å (0.3 μB on Co)", "energy_meV_per_magnetic_atom": 14.9}]}, "structure": {"cell": {"a": 2.573}, "sites": [["Co", "1a", 0, 0, 0], ["Be", "1b", 0.5, 0.5, 0.5]], "relaxed_in": "r²SCAN", "starting_structure": "a measured one from the Crystallography Open Database"}, "ground_state": {"method": "r²SCAN", "program": "dft", "energy_above_hull_meV_per_atom": 4}, "notes_on_the_results": {"notes": ["By their coarse meshes of k-points, the list's energies can be several meV off.", "The polarisation is averaged over about 0.1 eV, and is negative since it favours the minority spin.", "The magnetic order is undecided, since the lowest states are too close to rank with confidence. One of them has opposed spins and no net moment, and the values are for another.", "This is the lowest state found from eight collinear starts. The list's distances and energies, per Co, are from rougher runs with fewer k-points, on the structure relaxed from parallel spins. With the two compared states relaxed and with the full k-points, the best other state lies 3.1 meV per Co higher. The list leaves out further states, from +15.7 up."]}}